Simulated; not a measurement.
{"formula": "V2Fe", "space_group": "I4/mmm", "property": "altermagnetism and spin splitting", "method": {"name": "r²SCAN", "program": "dft", "known_error": "Its classing of a given order agreed with a second analysis for all 137 antiferromagnets in our tests, so it is as sure as the calculated order and structure."}, "notes": ["In the calculated order, spins are opposed in all of the Fe–V pairs at 2.54 Å and in all of the V–V pairs at 2.57 Å. The real crystal's pattern can be another.", "The remaining notes are on the crystal's structure and ground state.", "r²SCAN puts the magnetic metals Cr, Fe and Co too low in energy beside many of their compounds, so one that has been made can seem unstable, most of all where that element is among its competing phases.", "r²SCAN can give a metal moments that are too large, or that the real one lacks, and can choose the wrong order."], "structure": {"cell": {"a": 2.962, "c": 8.769}, "sites": [["V", "4e", 0, 0, 0.3352], ["Fe", "2a", 0, 0, 0]], "relaxed_in": "r²SCAN", "starting_structure": "a guess, made by putting other elements into a structure that a learned potential had relaxed, and scaling its cell"}, "values": {"is_altermagnet": false, "largest_spin_moment_within_a_sphere_μB": 2.25}, "ground_state": {"method": "r²SCAN", "program": "dft", "energy_above_hull_meV_per_atom": 2, "magnetic_order": "antiferromagnetic"}, "notes_on_the_results": {"notes": ["It isn't an altermagnet, since a translation takes one spin's atoms to the other's, which makes the two spins' bands the same at every k-point. None of the orders that were searched is one."]}}